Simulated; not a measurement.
{"material": "amorphous Al₀.₅La₀.₅O₁.₂₉N₀.₁₄ on 4H-SiC", "family": "amorphous insulators on GaN and silicon carbide", "design": {"channel": "4H-SiC", "host": "Al", "guest": "La", "share": 0.5, "nitrogen": 0.1}, "what": "one cell of amorphous Al₀.₅La₀.₅O₁.₂₉N₀.₁₄", "formula": "Al22La22N6O57", "method": "Quenched from the melt with the learned potential PET-MAD, which also gave the vibrations, and relaxed with its cell in r²SCAN (our DFT code). The gap with vibrations is from one snapshot, so its difference from the gap at rest is noisy. A gap is at Γ. It passes over one filled level for every 20 anions, and up to as many empty ones that are spread over fewer than ten atoms. The optical permittivity is from r²SCAN in VASP.", "check_against_measurements": {"summary": "Barriers for holes were compared with 18 photoemission values from three groups, mostly of simple oxides on GaN. A change of insulator within one group's values was 0.63 eV off, against 1.03 eV for predicting no change, but among the metal oxides alone it was hardly better than predicting no change. Barriers for electrons failed the same check (1.6 eV off, no better than no change), and oxynitrides, the interface's own dipole and the other properties are unchecked.", "properties": {"barrier for holes": {"bar": "missed, with an error in a change of 0.63 eV, where 0.5 was allowed and predicting no change gives 1.03", "least_change_taken_as_resolved": "0.65 eV"}}, "failed": {"barrier for electrons": "an error in a change of 1.63 eV, against a bar of 0.50 and 1.60 for predicting no change"}}, "known_limit": "Against 12 measured cases on GaN and SiC, ten of this method's conduction edges were within about 0.8 eV, as often high as low. MgO's was about 3 eV too low, and that of an oxide of Al and Ti 1.5 eV too high. So a change in the barrier for electrons between insulators was no better than predicting none.", "caveats": ["By our own rule, a cell is partly crystallised if its cations' strongest Bragg peak is over half a perfect crystal's. Glassy ones have 0.15 to 0.4 of it, and some lie between.", "The hybrid's gaps of these glasses can miss those of real films by about 2 eV either way. Silica's is 9.9 eV against a measured 8.9 (Afanas'ev and Stesmans, 2000), and MgO's barriers on GaN are 2.3 eV for holes and 0.1 for electrons, against a measured 1.2 and 2.8 (Supardan and colleagues, 2019)."], "quench_ps": 14.7, "partly_crystallised": false, "density_g_cm3": 4.833, "optical_permittivity_zz": 3.703, "gap_ev": {"r2scan": 3.5, "hse06": 4.409, "dielectric_dependent_pbe0": 5.302, "dielectric_dependent_pbe0_with_vibrations": 5.123}, "cations": {"Al": {"anions_around": 4.091, "median_bond_angstrom": 1.785}, "La": {"anions_around": 6.818, "median_bond_angstrom": 2.52}}, "largest_force_left_ev_angstrom": 0.024, "structure_from_learned_potential": {"lattice_angstrom": [[11.64, 0.0, 0.0], [0.0, 11.64, 0.0], [0.0, 0.0, 11.64]], "sites_fractional": [["O", 0.2288, 0.3273, 0.12], ["La", 0.18, 0.1621, 0.251], ["La", 0.3931, 0.8326, 0.8674], ["O", 0.877, 0.3597, 0.7728], ["Al", 0.2637, 0.9361, 0.625], ["Al", 0.9667, 0.4363, 0.6789], ["Al", 0.409, 0.0485, 0.0322], ["Al", 0.0786, 0.7574, 0.5289], ["Al", 0.8655, 0.6339, 0.5246], ["Al", 0.7173, 0.4788, 0.5875], ["O", 0.1275, 0.1996, 0.4309], ["O", 0.5657, 0.798, 0.9795], ["O", 0.0364, 0.5282, 0.7742], ["O", 0.9025, 0.1985, 0.547], ["O", 0.9147, 0.8845, 0.8349], ["O", 0.313, 0.6154, 0.0457], ["O", 0.5046, 0.081, 0.1405], ["Al", 0.8512, 0.019, 0.8779], ["O", 0.7316, 0.0441, 0.9846], ["O", 0.6498, 0.5019, 0.2652], ["O", 0.4748, 0.3592, 0.3139], ["O", 0.2939, 0.6262, 0.7932], ["O", 0.2698, 0.2485, 0.6325], ["Al", 0.731, 0.5616, 0.1539], ["O", 0.5059, 0.5864, 0.8899], ["O", 0.9261, 0.1299, 0.8078], ["O", 0.3593, 0.9088, 0.0619], ["O", 0.3051, 0.147, 0.982], ["O", 0.2666, 0.9854, 0.4814], ["N", 0.6685, 0.3673, 0.4847], ["O", 0.9438, 0.026, 0.0165], ["O", 0.0965, 0.6053, 0.2307], ["La", 0.0598, 0.4175, 0.1327], ["La", 0.1788, 0.7781, 0.1218], ["La", 0.4393, 0.51, 0.181], ["La", 0.4922, 0.6155, 0.6484], ["O", 0.8833, 0.5428, 0.1551], ["N", 0.7095, 0.636, 0.5673], ["O", 0.6544, 0.2435, 0.2461], ["La", 0.0851, 0.1579, 0.6215], ["O", 0.4843, 0.0158, 0.9018], ["Al", 0.961, 0.2672, 0.8607], ["La", 0.8543, 0.8123, 0.0327], ["O", 0.7821, 0.8482, 0.4845], ["O", 0.6918, 0.4969, 0.0236], ["O", 0.5702, 0.764, 0.7562], ["O", 0.7239, 0.0088, 0.771], ["La", 0.2225, 0.422, 0.7301], ["Al", 0.9868, 0.9159, 0.2875], ["O", 0.5936, 0.1974, 0.8234], ["La", 0.1187, 0.0435, 0.9204], ["Al", 0.3565, 0.5565, 0.9139], ["Al", 0.1947, 0.913, 0.3703], ["O", 0.124, 0.6255, 0.4799], ["O", 0.4682, 0.7198, 0.4822], ["La", 0.5426, 0.8637, 0.1571], ["La", 0.0779, 0.7298, 0.8017], ["O", 0.4081, 0.4364, 0.5748], ["Al", 0.1665, 0.5586, 0.3567], ["O", 0.6829, 0.0677, 0.4978], ["O", 0.0563, 0.8662, 0.4248], ["La", 0.9589, 0.3306, 0.4202], ["La", 0.8327, 0.1556, 0.141], ["O", 0.7628, 0.6833, 0.8713], ["N", 0.3538, 0.3966, 0.8937], ["O", 0.9831, 0.2546, 0.2273], ["La", 0.8707, 0.5227, 0.9234], ["Al", 0.7494, 0.9702, 0.4038], ["O", 0.179, 0.8124, 0.6295], ["O", 0.3896, 0.1591, 0.3239], ["Al", 0.3301, 0.2977, 0.0137], ["O", 0.203, 0.0276, 0.7341], ["N", 0.1308, 0.9744, 0.2391], ["O", 0.9252, 0.3146, 0.9996], ["Al", 0.9493, 0.6534, 0.2452], ["Al", 0.6276, 0.367, 0.3355], ["La", 0.3072, 0.3266, 0.4415], ["Al", 0.6142, 0.6929, 0.8865], ["Al", 0.6267, 0.0614, 0.8776], ["Al", 0.4989, 0.218, 0.2168], ["O", 0.0706, 0.3672, 0.5982], ["O", 0.7159, 0.7128, 0.1658], ["O", 0.9535, 0.7232, 0.6117], ["La", 0.4851, 0.0352, 0.4627], ["Al", 0.3796, 0.6989, 0.3649], ["O", 0.9941, 0.6719, 0.9731], ["O", 0.4085, 0.959, 0.6643], ["La", 0.5769, 0.3845, 0.8976], ["O", 0.276, 0.797, 0.3218], ["N", 0.6165, 0.4324, 0.7024], ["O", 0.1346, 0.4121, 0.3419], ["O", 0.1822, 0.854, 0.9231], ["Al", 0.5392, 0.3547, 0.584], ["La", 0.6614, 0.7102, 0.3802], ["O", 0.8602, 0.0054, 0.3013], ["O", 0.875, 0.4849, 0.5712], ["O", 0.879, 0.6316, 0.3764], ["La", 0.3921, 0.1494, 0.7491], ["O", 0.4816, 0.6956, 0.2517], ["O", 0.618, 0.9204, 0.3367], ["La", 0.7624, 0.8198, 0.6846], ["La", 0.7351, 0.1885, 0.6429], ["O", 0.3181, 0.5595, 0.3441], ["O", 0.4637, 0.3059, 0.0897], ["O", 0.5028, 0.2057, 0.5858], ["O", 0.1089, 0.2628, 0.8302], ["N", 0.9683, 0.7964, 0.1906]]}, "structure_after_r2scan": {"lattice_angstrom": [[11.433, -0.053, 0.33], [-0.053, 11.885, -0.16], [0.33, -0.16, 11.76]], "sites_fractional": [["O", 0.2193, 0.3141, 0.1193], ["La", 0.1813, 0.1551, 0.2504], ["La", 0.3978, 0.8237, 0.8782], ["O", 0.8843, 0.3606, 0.7818], ["Al", 0.2636, 0.938, 0.6182], ["Al", 0.9704, 0.437, 0.6797], ["Al", 0.4112, 0.0472, 0.0294], ["Al", 0.0762, 0.7615, 0.5245], ["Al", 0.8712, 0.6272, 0.5227], ["Al", 0.7182, 0.4764, 0.5828], ["O", 0.1281, 0.2056, 0.4301], ["O", 0.5745, 0.7941, 0.9887], ["O", 0.0375, 0.5342, 0.7703], ["O", 0.905, 0.2001, 0.5608], ["O", 0.9151, 0.8836, 0.833], ["O", 0.3248, 0.6302, 0.0458], ["O", 0.499, 0.0848, 0.1385], ["Al", 0.854, 0.0172, 0.8763], ["O", 0.7309, 0.0506, 0.9807], ["O", 0.6498, 0.5035, 0.2658], ["O", 0.4706, 0.3659, 0.3111], ["O", 0.303, 0.6239, 0.7982], ["O", 0.2749, 0.2454, 0.6348], ["Al", 0.7298, 0.5649, 0.1536], ["O", 0.5144, 0.5849, 0.8862], ["O", 0.9405, 0.1274, 0.8185], ["O", 0.3569, 0.9116, 0.063], ["O", 0.3107, 0.1453, 0.978], ["O", 0.2568, 0.9923, 0.4801], ["N", 0.6706, 0.3699, 0.4765], ["O", 0.9424, 0.0166, 0.019], ["O", 0.0964, 0.6019, 0.223], ["La", 0.0496, 0.4047, 0.1391], ["La", 0.1765, 0.7778, 0.1172], ["La", 0.4451, 0.5102, 0.1785], ["La", 0.495, 0.6118, 0.6525], ["O", 0.8838, 0.5454, 0.148], ["N", 0.7101, 0.6311, 0.568], ["O", 0.6504, 0.2462, 0.2418], ["La", 0.0905, 0.1603, 0.6229], ["O", 0.4867, 0.0084, 0.8967], ["Al", 0.9622, 0.2676, 0.8664], ["La", 0.8543, 0.8143, 0.0377], ["O", 0.7703, 0.8526, 0.4852], ["O", 0.6853, 0.5034, 0.0261], ["O", 0.5755, 0.7629, 0.7641], ["O", 0.7317, 0.0132, 0.7676], ["La", 0.2274, 0.4164, 0.7403], ["Al", 0.987, 0.913, 0.2894], ["O", 0.5914, 0.1963, 0.8269], ["La", 0.1193, 0.0417, 0.9196], ["Al", 0.3619, 0.558, 0.917], ["Al", 0.1958, 0.9133, 0.3691], ["O", 0.1106, 0.6298, 0.4707], ["O", 0.4623, 0.704, 0.4874], ["La", 0.526, 0.8568, 0.1664], ["La", 0.0777, 0.7339, 0.7962], ["O", 0.4058, 0.4353, 0.5784], ["Al", 0.1569, 0.5592, 0.3489], ["O", 0.6802, 0.0729, 0.4897], ["O", 0.0526, 0.8656, 0.4243], ["La", 0.9551, 0.3227, 0.4267], ["La", 0.8251, 0.1509, 0.1435], ["O", 0.7723, 0.6784, 0.8695], ["N", 0.3568, 0.401, 0.9039], ["O", 0.9753, 0.2475, 0.2335], ["La", 0.8786, 0.5274, 0.9273], ["Al", 0.7426, 0.9674, 0.4015], ["O", 0.1803, 0.8133, 0.62], ["O", 0.3829, 0.171, 0.3237], ["Al", 0.3309, 0.2952, 0.0144], ["O", 0.1999, 0.0263, 0.7309], ["N", 0.1353, 0.9691, 0.2405], ["O", 0.9184, 0.308, 0.0072], ["Al", 0.9483, 0.6526, 0.2404], ["Al", 0.6255, 0.3712, 0.3319], ["La", 0.2953, 0.3394, 0.4418], ["Al", 0.6217, 0.6919, 0.8888], ["Al", 0.6289, 0.0643, 0.8763], ["Al", 0.4945, 0.2229, 0.2128], ["O", 0.0812, 0.3687, 0.5997], ["O", 0.7187, 0.7124, 0.1708], ["O", 0.9477, 0.7257, 0.6095], ["La", 0.4799, 0.0508, 0.4556], ["Al", 0.3768, 0.6939, 0.3704], ["O", 0.9988, 0.6808, 0.9712], ["O", 0.4113, 0.9696, 0.6436], ["La", 0.5822, 0.3876, 0.8927], ["O", 0.2882, 0.8018, 0.326], ["N", 0.617, 0.4242, 0.6979], ["O", 0.1228, 0.4155, 0.3407], ["O", 0.1863, 0.8546, 0.9176], ["Al", 0.5376, 0.3546, 0.5808], ["La", 0.6619, 0.7087, 0.3852], ["O", 0.859, 0.0007, 0.3001], ["O", 0.8796, 0.483, 0.5742], ["O", 0.8784, 0.6288, 0.3743], ["La", 0.3914, 0.1434, 0.7486], ["O", 0.4863, 0.6887, 0.2574], ["O", 0.6114, 0.9201, 0.335], ["La", 0.7641, 0.8212, 0.6821], ["La", 0.7243, 0.1862, 0.6407], ["O", 0.3113, 0.5598, 0.341], ["O", 0.4621, 0.3062, 0.0895], ["O", 0.5087, 0.2082, 0.5891], ["O", 0.1143, 0.2719, 0.8363], ["N", 0.9693, 0.7944, 0.1921]]}, "run_times": ["r²SCAN and HSE06 on the channel's crystal in our DFT code (8 atoms): 8 s on 16 vCPUs (Intel Xeon).", "melt, quench and vibrations of the glass with PET-MAD, 6 runs (107 atoms): 2,384 to 3,358 s each on 4 vCPUs (AMD EPYC).", "r²SCAN relaxation of the glass in our DFT code, 6 runs (107 atoms): 308 to 1,019 s each on 16 vCPUs (AMD EPYC, Intel Xeon).", "levels of the glass in our DFT code, once with HSE06 and twice with dielectric-dependent PBE0, 6 runs (107 atoms): 234 to 487 s each on 16 vCPUs (AMD EPYC, Intel Xeon).", "melt and quench of the insulator on the channel with PET-MAD, 10 runs (277 atoms): 1,356 to 2,266 s each on 16 vCPUs (AMD EPYC).", "r²SCAN relaxation of the stack in our DFT code, 10 runs (373 atoms): 287 to 717 s each on 16 vCPUs (AMD EPYC, Intel Xeon)."]}